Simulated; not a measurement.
{"formula": "CoFe(PO4)F", "space_group": "Cc", "property": "Bader charges", "method": {"name": "r²SCAN+U (U = 2.3 eV on Co and 2.5 eV on Fe), with Bader's analysis of the density", "program": "our DFT code", "known_error": "In our tests on over 100 crystals, our DFT code's and VASP's mean charges of an element differed by 0.01 e in the median, and by about 0.3 e at most, in perchlorates, where our DFT code's match a calculation with all the electrons."}, "notes": ["A Bader charge is not an oxidation state: in a salt it's usually smaller, and in an alloy it also counts how the atoms share the space.", "Our own script averages the atoms' charges, and gives any maximum of the density on a bond between two like atoms of a non-metal or metalloid to those atoms.", "The remaining notes are on the crystal's structure and ground state.", "In our tests on oxides, the gap in r²SCAN with a U missed measured ones by 0.5 eV on average, and was about as often too wide as too narrow.", "r²SCAN+U can choose the wrong magnetic order, or give one to a crystal that really has none."], "structure": {"cell": {"a": 13.023, "b": 6.443, "c": 9.833, "beta": 118.68}, "sites": [["Co", "4a", 0, 0.0957, 0], ["Co", "4a", 0.0961, 0.2654, 0.3512], ["Fe", "4a", 0.2131, 0.2796, 0.8613], ["Fe", "4a", 0.3157, 0.1071, 0.2171], ["P", "4a", 0.3281, 0.3999, 0.6644], ["P", "4a", 0.4805, 0.087, 0.0517], ["O", "4a", 0.0202, 0.2222, 0.494], ["O", "4a", 0.0734, 0.4676, 0.7174], ["O", "4a", 0.2319, 0.4563, 0.4997], ["O", "4a", 0.2841, 0.2135, 0.721], ["O", "4a", 0.3497, 0.4215, 0.2792], ["O", "4a", 0.364, 0.1357, 0.0508], ["O", "4a", 0.4414, 0.3451, 0.6609], ["O", "4a", 0.464, 0.0937, 0.4407], ["F", "4a", 0.1291, 0.0799, 0.933], ["F", "4a", 0.1618, 0.1259, 0.2208]], "relaxed_in": "r²SCAN+U (U = 2.3 eV on Co and 2.5 eV on Fe)", "starting_structure": "a calculated one from the Materials Project"}, "values": {"mean_charges_e": {"Co": 1.51, "Fe": 1.55, "P": 3.89, "O": -1.53, "F": -0.8}, "mean_basin_volumes_Å3": {"Co": 9.8, "Fe": 10.4, "P": 2.7, "O": 13.7, "F": 12.9}}, "ground_state": {"method": "r²SCAN+U", "program": "our DFT code", "energy_above_hull_meV_per_atom": 2, "magnetic_order": "antiferromagnetic"}, "run_times": {"this_property": ["Our DFT code, r²SCAN+U single point with Bader charges (32 atoms, 120 k-points, spin-polarised): 3.7 min on 16 vCPUs (AMD EPYC)."]}}